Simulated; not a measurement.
{"formula": "RbCl", "space_group": "Fm-3m", "property": "the elastic constants, and the bulk, shear and Young's moduli", "method": {"name": "small strains, starting from the crystal as relaxed in optB86b-vdW", "program": "VASP 6.6.1", "run_in": "optB86b-vdW", "as_run": ["VASP strained the relaxed crystal, in optB86b-vdW."], "in_general": "The cell is strained slightly along each independent direction, its atoms are relaxed, and the elastic constants are read from the stresses, in the ground state's own method and magnetic order. The moduli are Hill's means for a dense polycrystal at 0 K. They say how a perfect crystal gives at first, and nothing of when it yields or breaks. Our DFT code, VASP or ABINIT gives the forces and stresses, and our own scripts fit the constants to them. Outside our DFT code they also relax the atoms, and they correct VASP's stress for its cutoff."}, "notes": ["VASP strained the relaxed crystal, in optB86b-vdW."], "caution": "Some of these results are doubtful; see the notes after them.", "values": {"bulk_modulus_in_GPa": 18, "shear_modulus_in_GPa": 8, "Young's_modulus_in_GPa": 22}, "structure": {"cell": {"a": 6.557}, "sites": [["Rb", "4a", 0, 0, 0], ["Cl", "4b", 0.5, 0.5, 0.5]], "relaxed_in": "optB86b-vdW", "starting_structure": "a measured one from the Crystallography Open Database"}, "notes_on_the_results": {"notes": ["Elastic constants in GPa (atoms relaxed under strains of about 1%): C₁₁ = 44.5, C₁₂ = 4.2, C₄₄ = 4.3.", "A polycrystal, by Hill's mean: bulk modulus 17.6 GPa, shear modulus 8.5 GPa, Young's modulus 21.9 GPa, Poisson's ratio 0.29. The crystal is so anisotropic that the mean is only a rough guide, since Reuss's and Voigt's bounds put the shear modulus between 6.3 and 10.6 GPa."]}, "run_times": {"this_calculation": ["The learned potential PET-OMat, finite-difference Hessian to precondition DFT's relaxation, 2 runs (2 atoms): 1 s each on 4 vCPUs (AMD EPYC).", "VASP, optB86b-vdW relaxation in a fixed cell for the elastic constants, 2 runs (2 atoms, 7×7×7 k-mesh, 1 step): 23 to 24 s each on 16 vCPUs.", "Together these used 13 vCPU-minutes."]}}